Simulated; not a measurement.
{"formula": "AgTaO3", "space_group": "P4/mbm", "property": "surface energy and band edges", "of": {"face": "(2 0 1)", "termination": "half a plane of AgO, with O at 0.21 Å beneath it as cut"}, "method": {"name": "r²SCAN on a slab, with HSE06 for the band edges that are marked so", "program": "dft", "known_error": "In our tests on ten faces, ionisation energies were on average 0.4 eV off in HSE06 and 0.8 in r²SCAN, and up to 1.1 and 1.7 too low (MgO), and seven faces' affinities 0.3 and 0.4 eV off on average, and up to 0.9 and 1.2; the surface energy is untested."}, "notes": ["The band edges are the crystal's own, and leave out the face's states in the gap.", "The cut leaves half of one plane on each side, and a face that ends in a whole plane can have very different values.", "The slab is bare and stoichiometric. A learned potential (PET-OMat) chose its cut and starting positions, from which r²SCAN relaxed it, with its middle held. A reconstruction may have been missed.", "The values leave out spin–orbit coupling.", "The remaining notes are on the crystal's structure and ground state.", "r²SCAN puts Cu's and Ag's filled d levels too high, so such a compound's gap is typically 0.8 to 1.5 eV too narrow, and can close."], "caution": "Some of these results are doubtful; see the notes after them.", "structure": {"cell": {"a": 5.537, "c": 3.964}, "sites": [["Ag", "2c", 0, 0.5, 0.5], ["Ta", "2a", 0, 0, 0], ["O", "2b", 0, 0, 0.5], ["O", "4g", 0.2044, 0.7044, 0]], "relaxed_in": "r²SCAN", "starting_structure": "a calculated one from the Open Quantum Materials Database", "slab": {"atoms": 80, "thickness_A": 18.2, "surface_cell": {"a": 5.54, "b": 9.67, "gamma": 90.0}}}, "values": {"surface_energy_J_per_m2": 1.0, "ionisation_energy_eV": 6.14, "electron_affinity_eV": 4.05, "ionisation_energy_hse06_eV": 6.93, "electron_affinity_hse06_eV": 3.75, "gap_at_face_eV": 1.94, "filled_surface_states_above_valence_top_eV": 0.15, "tensile_surface_stress_averaged_over_directions_N_per_m": -0.5, "outer_atoms_move_out_from_slab_middle_A": {"Ag": 0.36, "O": 0.18}}, "ground_state": {"method": "r²SCAN", "program": "dft", "energy_above_hull_meV_per_atom": 2, "magnetic_order": "none"}, "notes_on_the_results": {"notes": ["Relaxing forms new Ag–O bonds of 2.10 Å in place of severed ones.", "It moves Ag atoms by up to 2.8 Å, so the values are of a face that has rearranged, and may no longer end as it was cut.", "The cut breaks 14.9 Ag–O (2.55 to 2.77 Å) and 11.2 Ta–O (1.98 to 1.99 Å) bonds per nm², besides 14.9 Ag–O (3.05 Å) contacts, for the two new faces together."]}, "run_times": {"this_property": ["The learned potential PET-OMat, first guess at the structure, which DFT may not use (10 atoms): 9 s on 4 vCPUs (AMD EPYC).", "The learned potential PET-OMat, screening and relaxations of candidate slabs, 3 runs (at most 128 atoms): from 47 s (1 face) to 13 min (12 faces) on 16 vCPUs (AMD EPYC), summing to 17 min.", "r²SCAN relaxation in a fixed cell, 6 runs (cell with vacuum): from 26 s (30 atoms, 15 k-points, 7 steps) to 2.3 min (60 atoms, 9 k-points, 10 steps) on 16 vCPUs, summing to 6.4 min.", "r²SCAN single point, 4 runs (12 k-points, cell with vacuum): from 22 s (40 atoms) to 53 s (80 atoms) on 16 vCPUs (AMD EPYC), summing to 2.2 min.", "r²SCAN single point, 8 runs: from 8 s (10 atoms, 96 k-points) to 74 s (40 atoms, 24 k-points, cell with vacuum) on 4 vCPUs (AMD EPYC), summing to 4.5 min.", "r²SCAN single point with band energies, 3 runs (cell with vacuum): from 61 s (40 atoms, 24 k-points, bands at 33 k-points) to 1.7 min (80 atoms, 12 k-points, bands at 18 k-points) on 16 vCPUs (AMD EPYC), summing to 4.0 min.", "r²SCAN single point with band energies, 2 runs (10 atoms, bands at 1 k-point): 6 s (64 k-points) and 6 s (54 k-points) on 4 vCPUs (AMD EPYC).", "HSE06 single point with band energies (10 atoms, 64 k-points, bands at 5 k-points): 17 s on 16 vCPUs (AMD EPYC).", "HSE06 single point, 3 runs (cell with vacuum): from 4.5 min (30 atoms, 12 k-points) to 19 min (50 atoms, 6 k-points) on 16 vCPUs (AMD EPYC), summing to 31 min.", "Together these used 17 vCPU-hours.", "These runs were for 3 cuts of its faces together."]}}